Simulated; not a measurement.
{"formula": "Rb2NaAl6F21", "space_group": "C2", "property": "point defect", "of": {"defect": "Si on Al's site", "site": ["Al", "4c", 0.1867, 0.2156, 0.3099]}, "method": {"name": "HSE06 supercell at one k-point, with the atoms held where r²SCAN left them after a search in PBEsol, and corrected for its size", "program": "VASP 6.6.1, with our DFT code for the band gap and the permittivities, and pydefect 0.10.1 for the correction"}, "notes": ["Only the nearest neighbours are listed, so longer bonds may be left out.", "The remaining notes are on the crystal's structure and ground state.", "The gap of a halide in r²SCAN is typically 25 to 35% too narrow, by our tests."], "caution": "Some of these results are doubtful; see the notes after them.", "structure": {"cell": {"a": 12.044, "b": 6.976, "c": 10.148, "beta": 113.19}, "sites": [["Rb", "4c", 0.1369, 0, 0.9066], ["Na", "2a", 0, 0.4787, 0], ["Al", "4c", 0.0635, 0.4653, 0.6909], ["Al", "4c", 0.1867, 0.7162, 0.3069], ["Al", "4c", 0.1867, 0.2156, 0.3099], ["F", "2b", 0, 0.5127, 0.5], ["F", "4c", 0.0347, 0.6492, 0.2863], ["F", "4c", 0.0525, 0.2841, 0.3395], ["F", "4c", 0.1076, 0.224, 0.1252], ["F", "4c", 0.1231, 0.4226, 0.8757], ["F", "4c", 0.1454, 0.9649, 0.3118], ["F", "4c", 0.1401, 0.7172, 0.12], ["F", "4c", 0.1603, 0.2835, 0.6642], ["F", "4c", 0.1754, 0.6498, 0.7119], ["F", "4c", 0.2305, 0.7047, 0.4989], ["F", "4c", 0.2308, 0.4658, 0.3133]], "relaxed_in": "r²SCAN", "starting_structure": "a calculated one from the Open Quantum Materials Database"}, "values": {"host_band_gap_eV": 9.56, "stable_charges": [1, -1], "transition_levels": [{"charges": "+1/-1", "above_valence_band_eV": 7.95, "below_conduction_band_eV": 1.61}]}, "ground_state": {"method": "r²SCAN", "program": "our DFT code", "energy_above_hull_meV_per_atom": 1, "magnetic_order": "none"}, "notes_on_the_results": {"notes": ["By its imaginary polar vibration the perfect crystal would distort at 0 K, and these numbers are for the undistorted form.", "Charges from +1 to −1 were calculated, in a supercell of 90 atoms whose images lie 10.1 Å apart. There, at one mean-value k-point, away from Γ, VASP relaxed 14 defect structures with PBEsol, and then, with r²SCAN, the best at each charge that the defect held. A relaxation stops, often at its first step in the second functional, once it is predicted to gain under 4 meV more in the first or 8 meV in the second, and that gain is counted. One that runs out of steps may have up to 50 meV left. The size correction (after Kumagai and Oba) uses a static permittivity taken as 4.8 to 11.7 by axis. In our DFT code's perturbation theory with r²SCAN a polar vibration is imaginary, at 25i cm⁻¹, so the crystal has no static permittivity of its own, and that vibration is taken as real and very soft. Of three sites it is on the one that is lowest at a charge of +1, by 0.03 and 0.05 eV in PBEsol. Its other charges were started only there, and on another site its levels may differ.", "VASP then ran HSE06 on three of the defect's structures and on the perfect cell, with the atoms held. Those are the states that were stable in r²SCAN or might become so, and the hybrid hasn't tested any other charge. The valence-band top is the perfect cell's highest level, moved by r²SCAN's step from its k-point to the true top, and the gap of 9.6 eV is HSE06's by our DFT code.", "As the Fermi level rises through the gap, the defect's charge goes from +1 to −1. (+1/−1) lies 7.95 eV above the valence-band top and 1.61 eV below the conduction-band bottom. It takes more than one electron at once (negative U), and there the charge 0 lies 0.81 eV higher.", "Counting from the valence-band top, the study from r²SCAN's energies, in the same gap, has (+1/−1) at 7.96 eV.", "At a charge of +1, it has 6 F at 1.64 to 1.71 Å, where Al had 6 F at 1.74 to 1.82 Å. At a charge of −1, it has 3 F at 1.73 to 1.95 Å, where Al had 6 F at 1.74 to 1.82 Å (of which 3 F are now 2.15 to 2.46 Å away), and 2 F atoms have moved 0.8 to 1.1 Å away from the defect's site.", "HSE06 often makes so wide a gap too narrow, by a few tenths of an eV or, in the widest, by over 2 eV, so levels may lie further from one edge or both than is given, and one just inside the true gap may be missed."], "on_the_method": {"known_error": "Twenty donors' levels were 0.13 eV from measured ones on average, but the eight deeper than 0.1 eV were 0.3 off and the worst 1.2."}}, "run_times": {"this_property": ["Our DFT code, r²SCAN single point (30 atoms, 24 k-points): 16 s on 4 vCPUs (Intel Xeon).", "Our DFT code, HSE06 single point with band energies (30 atoms, 15 k-points, bands at 1 k-point): 95 s on 16 vCPUs (Intel Xeon).", "Our DFT code, r²SCAN single point with band energies (30 atoms, 63 k-points, bands at 4 k-points): 8 s on 16 vCPUs (AMD EPYC).", "Our DFT code, r²SCAN DFPT Γ-point phonons, permittivity and Born charges with their ground state (30 atoms, 24 k-points, further k-points of its own for the field's response): 1.7 min on 16 vCPUs (Intel Xeon).", "pydefect, finite-size charge corrections, 15 runs: 2 to 3 s each on 4 vCPUs, summing to 31 s.", "Its runs, timed or not, include those on the perfect crystal, and the semilocal search for the defect's structures."]}}